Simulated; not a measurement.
{"formula": "Pd4Zn3In", "space_group": "R-3m", "property": "orbital make-up of the electronic states", "method": {"name": "r²SCAN, with Löwdin's projections of the states", "program": "our DFT code", "known_error": "In our tests on 61 crystals, our DFT code and VASP agreed within 0.05 eV on a centre and 1 point on a share nine times in ten, but another choice of orbitals often changes a share by 10 to 60% of itself, and typically moves a centre by 0.1 eV, or by 0.3 for an early metal's d and 0.7 for a metal's p."}, "notes": ["Our DFT code projects the states on free atoms' orbitals, made orthogonal by Löwdin's method, and our own script averages over energy, so counts and shares are approximate.", "A shell's centre is the mean energy of the middle 80% of its filled states, over all its element's atoms, and its marks are the means around their 10% and 90% points. Its count includes its share of the bonds, so a formally empty shell has one too.", "In our tests against measurement (in arXiv:1505.05245 and arXiv:2007.11150), r²SCAN put the d states of Zn and Cd 1.6 to 3.2 eV too high.", "Energies are from the Fermi level, and states are counted down to −12 eV, or −17 for Zn 3d, In 5s and In 5p. A shell may have gaps between its marks, so its centre is a mean and needn't be a level. Weight in a distant band can pull a mark far out, and the centre too.", "Densities of states are of both spins, and are converged to about 5%, except beside narrow peaks and in dips. Those at the Fermi level are averaged over about 0.1 eV, so beside a steep edge they take in its tail.", "These states are calculated without spin–orbit coupling, which would split In 5p."], "caution": "Some of these results are doubtful; see the notes after them.", "structure": {"cell": {"a": 4.361, "c": 21.67}, "sites": [["Pd", "6c", 0, 0, 0.1191], ["Pd", "6c", 0, 0, 0.3725], ["Zn", "3a", 0, 0, 0], ["Zn", "6c", 0, 0, 0.2518], ["In", "3b", 0, 0, 0.5]], "relaxed_in": "r²SCAN", "starting_structure": "a calculated one from the Alexandria database"}, "values": {"filled_shells": {"Pd 4d": {"electrons_per_atom": 9.5, "centre_eV": -3.28, "lower_mark_eV": -5.3, "upper_mark_eV": -2.0}, "Zn 3d": {"electrons_per_atom": 10.0, "centre_eV": -7.48, "lower_mark_eV": -7.7, "upper_mark_eV": -6.7}, "In 5s": {"electrons_per_atom": 1.2, "centre_eV": -6.58, "lower_mark_eV": -8.9, "upper_mark_eV": -1.8}, "In 5p": {"electrons_per_atom": 2.5, "centre_eV": -3.68, "lower_mark_eV": -7.2, "upper_mark_eV": -0.4}}, "states_at_the_fermi_level_per_eV_per_atom": 0.39, "mean_states_per_eV_per_atom_in_ranges_from_the_fermi_level": {"−1.5 to 0 eV": 0.28, "−0.3 to 0 eV": 0.39, "0 to 0.3 eV": 0.36, "0 to 1.5 eV": 0.28}, "shares_at_the_fermi_level_percent": {"Pd 4d": 34, "In 5p": 21, "In 5s": 3, "Zn 3d": 1, "the rest": 41}, "states_at_the_fermi_level_per_eV_per_atom_of_its_element": {"Pd 4d": 0.27, "Zn 3d": 0.008, "In 5s": 0.082, "In 5p": 0.67}}, "ground_state": {"method": "r²SCAN", "program": "our DFT code", "energy_above_hull_meV_per_atom": 32, "magnetic_order": "none"}, "notes_on_the_results": {"notes": ["Within 1.5 eV of the Fermi level the density of states, per eV and atom and averaged over about 0.1 eV, is highest (0.48) at −0.45 eV. It stays above half of that from −0.68 to +0.62 eV. Within 1.5 eV of the Fermi level it is lowest (0.15) at −0.95 eV.", "The rest of the states lies in shells that aren't named, such as most elements' outer s, or in no orbital, as between the atoms. At the Fermi level it is so large that the named shells are a poor description. Most metals' empty p shells aren't projected on, so their neighbours' counts and shares take in part of that weight."]}, "run_times": {"this_property": ["Our DFT code, r²SCAN single point with density of states (8 atoms, 10×10×10 k-mesh, 18×18×18 k-mesh for the density of states): 26 s on 16 vCPUs (AMD EPYC)."]}}